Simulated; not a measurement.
{"formula": "CdS", "space_group": "Pm-3n", "property": "effective masses", "method": {"name": "r²SCAN+rVV10 without spin–orbit coupling or phonons, as the bare bands' conductivity masses, averaged over each edge's carriers at 300 K", "program": "The DFT code and BoltzTraP2 26.3.1", "known_error": "In our tests against HSE06 with spin–orbit coupling, r²SCAN's mean masses were 8% off for the electrons of 12 semiconductors and 13% off for the holes of nine, which were mostly too light."}, "notes": ["The distance to the next band is the least at one k-point, among the states within 0.1 eV of the edge.", "The remaining notes are on the crystal's structure and ground state.", "The gap in r²SCAN+rVV10 is typically 20 to 30% too narrow, by our tests."], "caution": "The crystal's structure or ground state is in some doubt; see the notes after the results.", "values": {"electron_mass_mₑ": 0.2, "electron_density_of_states_mass_mₑ": 0.2, "effective_density_of_conduction_states_at_300_K_per_cm3": 2.2e+18, "conduction_bottom_at": "Γ", "distance_to_the_next_conduction_band_eV": 1.95, "hole_mass_mₑ": 0.77, "hole_density_of_states_mass_mₑ": 2.7, "effective_density_of_valence_states_at_300_K_per_cm3": 1.1e+20, "valence_top_at": "Γ", "distance_to_the_next_valence_band_eV": 0.0}, "measured": ["Measured on CdS (phase not stated): electron mass 0.21 m_e (averaged effective mass).", "Measured on CdS (wurtzite, P63mc): electron mass 0.208 m_e.", "Measured on CdS (phase not stated): electron mass 0.21 m_e (weighted average over directions).", "Measured on CdS (wurtzite, zincblende): hole mass 0.8 m_e (300 K).", "Measured on CdS (P63mc): hole mass 0.8 m_e (300 K)."], "structure": {"cell": {"a": 7.201}, "sites": [["Cd", "6c", 0.25, 0, 0.5], ["S", "6d", 0.25, 0.5, 0]], "relaxed_in": "r²SCAN+rVV10", "starting_structure": "a calculated one from the Alexandria database"}, "ground_state": {"method": "r²SCAN+rVV10", "program": "dft", "energy_above_hull_meV_per_atom": 138, "magnetic_order": "none"}, "notes_on_the_results": {"notes": ["Three bands meet at the valence top, to within 5 meV.", "The remaining notes are on the crystal's structure and ground state.", "The crystal lies 138 meV per atom above another structure of this formula, a measured one (COD 1011054) in space group P6_3mc."]}, "run_times": {"this_property": ["r²SCAN+rVV10 single point with band energies, 2 runs (12 atoms, 32 k-points, bands at 14 k-points): 9 to 11 s each on 4 vCPUs (Intel Xeon).", "r²SCAN+rVV10 single point with band energies, 5 runs (12 atoms, 32 k-points): from 10 s (bands at 61 k-points) to 72 s (bands at 320 k-points) on 16 vCPUs (Intel Xeon), summing to 2.3 min.", "BoltzTraP2, band interpolation and Boltzmann transport (12 atoms, 4 bands, 449 irreducible k-points): 5 s on 4 vCPUs (Intel Xeon).", "Together these used 38 vCPU-minutes."]}}